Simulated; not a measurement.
{"formula": "CuZn2AlSe4", "space_group": "I-42m", "property": "point defect", "of": {"defect": "Se vacancy"}, "method": {"name": "DD-RSH-CAM supercell at one k-point, with the atoms held where r²SCAN left them after a search in PBEsol, and corrected for its size", "program": "VASP 6.6.1, with our DFT code for the band gap and the permittivities, and pydefect 0.10.1 for the correction", "known_error": "Seven anion vacancies' levels were 0.2 eV from measured ones on average."}, "notes": ["Only the nearest neighbours are listed, so longer bonds may be left out.", "The remaining notes are on the crystal's structure and ground state.", "r²SCAN puts Cu's and Ag's filled d levels too high, so such a compound's gap is typically 0.6 to 1.1 eV too narrow, and can close."], "caution": "Some of these results are doubtful; see the notes after them.", "structure": {"cell": {"a": 5.633, "c": 11.182}, "sites": [["Cu", "2a", 0, 0, 0], ["Zn", "4d", 0, 0.5, 0.25], ["Al", "2b", 0, 0, 0.5], ["Se", "8i", 0.2485, 0.2485, 0.3781]], "relaxed_in": "r²SCAN", "starting_structure": "a calculated one, made by putting other elements into a structure from the Materials Project or the Crystallography Open Database and relaxing it with the learned potential PET-OMat"}, "values": {"host_band_gap_eV": 2.99, "stable_charges": [2, 0, -1, -2], "transition_levels": [{"charges": "+2/0", "above_valence_band_eV": 1.33, "below_conduction_band_eV": 1.66}, {"charges": "0/-1", "above_valence_band_eV": 2.42, "below_conduction_band_eV": 0.57}, {"charges": "-1/-2", "above_valence_band_eV": 2.8, "below_conduction_band_eV": 0.19}]}, "ground_state": {"method": "r²SCAN", "program": "our DFT code", "energy_above_hull_meV_per_atom": 0, "magnetic_order": "none"}, "notes_on_the_results": {"notes": ["Charges from +2 to −4 were calculated, in a supercell of 48 atoms whose images lie 10.5 Å apart. There, at one mean-value k-point, away from Γ, VASP relaxed 20 defect structures with PBEsol, and then, with r²SCAN, the best at each charge that the defect held. A relaxation stops, often at its first step in the second functional, once it is predicted to gain under 4 meV more in the first or 8 meV in the second, and that gain is counted. One that runs out of steps may have up to 50 meV left. The size correction (after Kumagai and Oba) uses a static permittivity of 9.3.", "VASP then ran DD-RSH-CAM on five of the defect's structures and on the perfect cell, with the atoms held. Those are the states that were stable in r²SCAN or might become so, and the hybrid hasn't tested any other charge. The valence-band top is the perfect cell's highest level, moved by r²SCAN's step from its k-point to the true top, and the gap of 3.0 eV is DD-RSH-CAM's by our DFT code. DD-RSH-CAM's share of exact exchange falls from 100% at short range to 15% at long range, which is the inverse of the crystal's electronic permittivity, and is half way between at 0.4 Å. In our tests DD-RSH-CAM gives Cu₂O its measured gap, but makes those of CuCl, CuBr and CuI 0.5 to 0.8 eV too wide.", "As the Fermi level rises through the gap, the defect's charge goes from +2 to 0, then −1, then −2. (+2/0) lies 1.33 eV above the valence-band top and 1.66 eV below the conduction-band bottom. It takes more than one electron at once (negative U), and there the charge +1 lies 0.76 eV higher. (0/−1) lies 2.42 eV above the valence-band top and 0.57 eV below the conduction-band bottom. (−1/−2) lies 2.80 eV above the valence-band top and 0.19 eV below the conduction-band bottom.", "Counting from the valence-band top, the study from r²SCAN's energies, in HSE06's gap of 2.2 eV, has (+2/0) at 0.76 eV; (0/−1) at 1.76 eV; (−1/−2) at 2.19 eV. That puts (+2/0) 1.48 eV, (0/−1) 0.48 eV and (−1/−2) 0.05 eV below HSE06's conduction-band bottom.", "At a charge of +2, its nearest Al (at first 2.40 Å away) moves about 0.75 Å outwards, its nearest Cu (at first 2.42 Å away) moves about 0.6 Å outwards, and its 2 nearest Zn (at first 2.45 Å away) move about 0.65 Å outwards. At a charge of 0, one Cu atom nearby moves 1.3 Å towards the site, and then has 1 Al at 2.61 Å, 2 Zn at 2.69 Å and 3 Se at 2.86 to 3.07 Å. At a charge of −1, with one unpaired electron and 50% of the atoms' spin on one Al, one Cu and one Zn, one Cu atom nearby moves 1.5 Å towards the site, and then has 1 Al at 2.46 Å, 2 Zn at 2.54 Å and 2 Se at 2.93 Å. At a charge of −2, one Zn atom nearby moves 1.7 Å towards the site, and then has 1 Al at 2.47 Å, 1 Cu at 2.52 Å, 1 Zn at 2.60 Å and 1 Se at 2.91 Å, while one other Zn atom moves 1.3 Å.", "At a charge of 0, DD-RSH-CAM leaves a force of 0.8 eV/Å, net of any in the perfect cell, on an atom, so that state might gain up to some tenths of an eV by relaxing.", "That near the conduction-band bottom, and at so high a charge, (−1/−2) may not lie in the gap at all, given the error of the correction for the cell's size."]}, "run_times": {"this_property": ["Our DFT code, r²SCAN DFPT permittivity and Born charges with their ground state (8 atoms, 147 k-points, further k-points of its own for the field's response): 32 s on 16 vCPUs (AMD EPYC).", "Our DFT code, RPA@r²SCAN dielectric matrix at one q-point with its ground state (8 atoms, 4 k-points, 740 empty bands, 150 eV screening cutoff): 15 s on 16 vCPUs (AMD EPYC).", "Our DFT code, DD-RSH-CAM single point (8 atoms, 75 k-points): 38 s on 16 vCPUs (AMD EPYC).", "Our DFT code, r²SCAN single point (8 atoms, 75 k-points): 11 s on 4 vCPUs (AMD EPYC).", "Our DFT code, HSE06 single point (8 atoms, 75 k-points): 30 s on 16 vCPUs (AMD EPYC).", "Our DFT code, r²SCAN single point with band energies (8 atoms, 5×5×5 k-mesh, bands at 4 k-points): 12 s on 4 vCPUs (AMD EPYC).", "Our DFT code, r²SCAN DFPT Γ-point phonons, permittivity and Born charges with their ground state (8 atoms, 147 k-points, further k-points of its own for the field's response): 46 s on 16 vCPUs (AMD EPYC).", "pydefect, finite-size charge corrections, 30 runs: 2 to 3 s each on 4 vCPUs, summing to 69 s.", "Its runs, timed or not, include those on the perfect crystal, and the semilocal search for the defect's structures."]}}